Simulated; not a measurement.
{"formula": "NaAg2CeCl8", "space_group": "P2/m", "property": "electric field gradients and quadrupole couplings", "method": {"name": "r²SCAN+rVV10", "program": "dft", "known_error": "In our tests on 74 crystals, none a known magnet or with a U, 83 quadrupole couplings lay typically 10% from the measured ones, but small ones can be far off, and in four salts with nearly degenerate d orbitals Fe's Mössbauer splittings were mostly 1.6 to 3 times too large."}, "notes": ["The gradients are for atoms at rest. Vzz is the tensor's principal value of largest size. A coupling is the size of eQVzz/h, for the isotope's tabulated quadrupole moment Q (Stone, IAEA, INDC(NDS)-0833, 2021). A site's number counts its element's sites in the structure's order.", "Spin–orbit coupling is left out, which can move the gradients at and beside Ce. In our tests it moved some heavy elements' by next to nothing, and Bi's in Bi₂Se₃ by over half.", "The gradients are those of the magnetic state, whose order, uneven filling of the orbitals or slight distortion can give a site a gradient or an asymmetry that the structure's symmetry forbids. Where it makes a site's atoms differ, the largest is given. An NQR line leaves out the hyperfine field of that order, which would split it.", "The remaining notes are on the crystal's structure and ground state.", "r²SCAN+rVV10 can choose the wrong magnetic order, or give one to a crystal that really has none."], "caution": "The crystal's structure or ground state is in some doubt; see the notes after the results.", "structure": {"cell": {"a": 6.083, "b": 7.798, "c": 6.531, "beta": 94.06}, "sites": [["Na", "1a", 0, 0, 0], ["Ag", "2l", 0.5, 0.2361, 0.5], ["Ce", "1b", 0, 0.5, 0], ["Cl", "2m", 0.2537, 0, 0.3579], ["Cl", "2n", 0.271, 0.5, 0.3502], ["Cl", "4o", 0.2399, 0.2621, 0.8477]], "relaxed_in": "r²SCAN+rVV10", "starting_structure": "a calculated one from the Alexandria database"}, "values": {"sites": {"Na": {"Vzz_1e21_V_per_m2": -0.195, "asymmetry": 0.42, "isotope": "23Na", "quadrupole_coupling_size_MHz": 0.49, "highest_NQR_line_MHz": 0.252}, "Ag": {"Vzz_1e21_V_per_m2": -2.86, "asymmetry": 0.55}, "Ce": {"Vzz_1e21_V_per_m2": null}, "Cl1": {"Vzz_1e21_V_per_m2": -12.8, "asymmetry": 0.18, "Vzz_axis": "at 90° to its shortest bond (to Ag)", "isotope": "35Cl", "quadrupole_coupling_size_MHz": 25.3, "highest_NQR_line_MHz": 12.7}, "Cl2": {"Vzz_1e21_V_per_m2": -9.73, "asymmetry": 0.57, "Vzz_axis": "at 83° to its shortest bond (to Ag)", "isotope": "35Cl", "quadrupole_coupling_size_MHz": 19.2, "highest_NQR_line_MHz": 10.1}, "Cl3": {"Vzz_1e21_V_per_m2": 4.72, "asymmetry": 0.45, "Vzz_axis": "at 22° to its shortest bond (to Ce)", "isotope": "35Cl", "quadrupole_coupling_size_MHz": 9.32, "highest_NQR_line_MHz": 4.81}}}, "ground_state": {"method": "r²SCAN+rVV10", "program": "dft", "energy_above_hull_meV_per_atom": 42, "magnetic_order": "antiferromagnetic", "kind_of_order_is_decided_in_this_method": false}, "notes_on_the_results": {"notes": ["In 10²¹ V/m², Vzz comes out as +8.42 (asymmetry 0.02) at Ce. That isn't given as a value, since the f shell may be partly filled, and this calculation can't be relied on for which of its orbitals are filled.", "By Löwdin's projections, Cl1's p orbital along the axis of Vzz holds 1.97 electrons, and the two across it 1.78 each on average; Cl2's p orbital along the axis of Vzz holds 1.91 electrons, and the two across it 1.76 each on average; Cl3's p orbital along the axis of Vzz holds 1.74 electrons, and the two across it 1.84 each on average. These counts move charge from anions to cations, so they compare only between sites with like neighbours, and to about 0.03 electron. In our tests an imbalance of under 0.2 electron followed the gradient poorly.", "The remaining notes are on the crystal's structure and ground state.", "The magnetic order is undecided, since the lowest states are too close to rank with confidence.", "In r²SCAN+rVV10, a gap as narrow as this crystal's is often half the real one, or less."]}, "run_times": {"this_property": ["r²SCAN+rVV10 single point with electric field gradients (24 atoms, 144 k-points, spin-polarised): 2.8 min on 16 vCPUs (Intel Xeon).", "r²SCAN+rVV10 single point (24 atoms, 144 k-points, spin-polarised): 2.9 min on 16 vCPUs (Intel Xeon).", "Together these used 91 vCPU-minutes."]}}